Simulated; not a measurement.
{"formula": "In3AsP2", "space_group": "Cc", "property": "Bader charges", "method": {"name": "r²SCAN+rVV10, with Bader's analysis of the density", "program": "our DFT code", "known_error": "In our tests on over 100 crystals, our DFT code's and VASP's mean charges of an element differed by 0.01 e in the median, and by about 0.3 e at most, in perchlorates, where our DFT code's match a calculation with all the electrons."}, "notes": ["A Bader charge is not an oxidation state: in a salt it's usually smaller, and in an alloy it also counts how the atoms share the space.", "Our own script averages the atoms' charges, and gives any maximum of the density on a bond between two like atoms of a non-metal or metalloid to those atoms."], "caution": "The crystal's structure or ground state is in some doubt; see the notes after the results.", "structure": {"cell": {"a": 7.286, "b": 12.624, "c": 7.285, "beta": 109.45}, "sites": [["In", "4a", 0, 0.083, 0], ["In", "4a", 0.0097, 0.2459, 0.5008], ["In", "4a", 0.0118, 0.4124, 0.0086], ["As", "4a", 0.3821, 0.0842, 0.1276], ["P", "4a", 0.3818, 0.2517, 0.6285], ["P", "4a", 0.3825, 0.417, 0.1282]], "relaxed_in": "r²SCAN+rVV10", "starting_structure": "a calculated one from the Alexandria database"}, "values": {"mean_charges_e": {"In": 0.92, "As": -0.85, "P": -0.96}, "mean_basin_volumes_Å3": {"In": 22.0, "As": 32.2, "P": 29.8}}, "ground_state": {"method": "r²SCAN+rVV10", "program": "our DFT code", "energy_above_hull_meV_per_atom": 2, "magnetic_order": "none"}, "notes_on_the_results": {"notes": ["The remaining notes are on the crystal's structure and ground state.", "At its size, the gap in r²SCAN+rVV10 is typically 20 to 40% too narrow, by our tests, and can be under half the real one."]}, "run_times": {"this_property": ["Our DFT code, r²SCAN+rVV10 single point with Bader charges (12 atoms, 5×5×5 k-mesh): 9 s on 16 vCPUs (AMD EPYC)."]}}